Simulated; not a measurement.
{"formula": "AlVO4", "space_group": "P6_3mc", "property": "Raman spectrum", "method": {"name": "harmonic modes at Γ, from force constants, Born charges and Raman tensors by perturbation theory in r²SCAN, with Placzek's formula for a powder's areas at 532 nm and 300 K, off resonance", "program": "The DFT code, with our own scripts for the modes, their symmetries and their areas", "known_error": "In our tests on 40 insulators, half of 110 measured Raman lines were met within 1.4%, and nine in ten within 7%; the line of largest area was the one that is measured strongest in 8 of 10 crystals (whose spectra we took from memory), and no efficiency was set against a measured one."}, "notes": ["Strongest means of largest area. Widths aren't calculated, and a narrow line may stand taller.", "A mode whose frequency is imaginary or zero has no Raman strength.", "Only a few kinds of bond are examined in naming a mode's motion, so it may also stretch others.", "A negative frequency is an imaginary one.", "Stability away from Γ wasn't calculated.", "The remaining notes are on the crystal's structure and ground state.", "In our tests on thirteen oxides of pentavalent V, the gap in r²SCAN was from 13% narrower than the measured one to 30% wider, and more often wider."], "caution": "Some of these results are doubtful; see the notes after them.", "values": {"lines_allowed_by_symmetry": 15, "strongest_line_cm-1": 1055, "strongest_line_percent_of_area": 49, "strongest_line_efficiency_1e-9_per_cm_per_sr": 130, "total_efficiency_1e-9_per_cm_per_sr": 270, "lines": [{"frequency_cm-1": -17, "symmetry": "E1", "area_percent_of_strongest": null, "kinetic_energy_and_motion": "O 100%"}, {"frequency_cm-1": -11, "symmetry": "E2", "area_percent_of_strongest": null, "kinetic_energy_and_motion": "O 59%, V 27%"}, {"frequency_cm-1": 198, "symmetry": "E2", "area_percent_of_strongest": 1, "kinetic_energy_and_motion": "O 88%"}, {"frequency_cm-1": 274, "symmetry": "E2", "area_percent_of_strongest": 6, "kinetic_energy_and_motion": "O 90%"}, {"frequency_cm-1": 321, "symmetry": "E1", "area_percent_of_strongest": 43, "kinetic_energy_and_motion": "O 100%"}, {"frequency_cm-1": 342, "symmetry": "E2", "area_percent_of_strongest": 17, "kinetic_energy_and_motion": "O 80%"}, {"frequency_cm-1": 359, "symmetry": "A1", "area_percent_of_strongest": 1, "kinetic_energy_and_motion": "O 74%"}, {"frequency_cm-1": 361, "symmetry": "E1", "area_percent_of_strongest": 2, "kinetic_energy_and_motion": "O 74%"}, {"frequency_cm-1": 560, "symmetry": "A1", "area_percent_of_strongest": 5, "kinetic_energy_and_motion": "Al 64%, V 33%"}, {"frequency_cm-1": 560, "symmetry": "E1", "area_percent_of_strongest": 4, "kinetic_energy_and_motion": "Al 64%, V 33%"}, {"frequency_cm-1": 566, "symmetry": "E2", "area_percent_of_strongest": 10, "kinetic_energy_and_motion": "Al 64%, V 32%"}, {"frequency_cm-1": 913, "symmetry": "E2", "area_percent_of_strongest": 9, "kinetic_energy_and_motion": "O 78%, V 19%; stretches V–O and Al–O"}, {"frequency_cm-1": 914, "symmetry": "A1", "area_percent_of_strongest": 4, "kinetic_energy_and_motion": "O 79%, V 19%; stretches V–O and Al–O"}, {"frequency_cm-1": 916, "symmetry": "E1", "area_percent_of_strongest": 2, "kinetic_energy_and_motion": "O 79%, V 19%; stretches V–O and Al–O"}, {"frequency_cm-1": 1055, "symmetry": "A1", "area_percent_of_strongest": 100, "kinetic_energy_and_motion": "O 100%; stretches V–O and Al–O"}], "optical_modes_by_where_symmetry_allows_them": {"Raman": "6E2", "Raman and infrared": "4A1 + 5E1", "neither Raman nor infrared": "A2 + 5B1 + B2"}, "mean_electronic_permittivity": 2.44}, "structure": {"cell": {"a": 5.624, "c": 9.169}, "sites": [["Al", "2b", "1/3", "2/3", 0], ["V", "2b", "1/3", "2/3", 0.3754], ["O", "2b", "1/3", "2/3", 0.1903], ["O", "6c", 0.4977, 0.5023, 0.4369]], "relaxed_in": "r²SCAN", "starting_structure": "a calculated one from the Open Quantum Materials Database"}, "ground_state": {"method": "r²SCAN", "program": "dft", "energy_above_hull_meV_per_atom": 39, "magnetic_order": "none"}, "notes_on_the_results": {"notes": ["In the vibration at 1055 cm⁻¹, with the largest move of an atom taken as 0.1 Å, the first-order changes of length include +0.10 Å for V–O (1.70 Å long) and −0.10 Å for Al–O (1.74 to 1.75 Å long).", "For the three strongest lines, the sites with at least 15% of the kinetic energy are: O2 (75%) and O1 (25%) in the A1 line at 1055 cm⁻¹; O2 (74%) and O1 (26%) in the E1 line at 321 cm⁻¹; O2 (80%) in the E2 line at 342 cm⁻¹. An element's sites are numbered in the structure's order.", "The lowest frequency is too near zero to tell whether the crystal would distort, since for such a vibration a real one under 32 cm⁻¹ can't be told from an imaginary one.", "Polar modes are given at their transverse frequencies, with only the Raman area that is scattered within about 15 cm⁻¹ of those. Their longitudinal and oblique waves scatter at other frequencies, up to 1083 cm⁻¹, and are left out of the lines, the total and the shares.", "An imaginary mode, B2 at 20i cm⁻¹, isn't Raman-active, and so isn't among the lines.", "The remaining notes are on the crystal's structure and ground state.", "The crystal lies 39 meV per atom above another structure of this formula, one from the Materials Project in space group P-1."]}, "run_times": {"this_property": ["r²SCAN DFPT Γ-point phonons, permittivity and Born charges with their ground state (12 atoms, 48 k-points, further k-points of its own for the field's response): 21 s on 16 vCPUs (AMD EPYC).", "r²SCAN DFPT Raman tensors and χ⁽²⁾ with their ground state (12 atoms, 18 k-points, 48-point k-mesh for the density and further k-points of its own for the field's response): 20 s on 16 vCPUs (AMD EPYC).", "Together these used 11 vCPU-minutes."]}}